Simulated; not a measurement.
{"formula": "LiLa2AgO2S2", "space_group": "P-4m2", "property": "relaxed structure and formation energy", "method": {"name": "r²SCAN", "program": "dft", "known_error": "On compounds other than oxides and halides in our tests, it missed measured formation enthalpies by 0.06 eV per atom and volumes by 1.6% on average. Its competing phases and elements may have used any of our builds. Put on one zero, their energies agreed within 0.13 meV per atom in nine of ten, but about one magnetic run in fifty ended in another state."}, "notes": ["A learned potential took the relaxation's first steps, and DFT finished it. No distortion of lower symmetry was looked for, except any that an order of spins or orbitals brings, so the crystal may be unstable against one.", "The hull is built from a list of measured and predicted phases of these elements, in the same method. Most of those were relaxed by a learned potential and then loosely by DFT, which in a few left the potential's cell as it was.", "In our tests the cohesive energies of 22 transition metals missed by 0.4 eV per atom on average, and a compound carries its elements' errors in proportion.", "A label such as O1 counts that element's sites, in the structure's order.", "Our list of phases has no other structure of this formula, so none was compared.", "r²SCAN puts Cu's and Ag's filled d levels too high, so such a compound's gap is typically 0.6 to 1.1 eV too narrow, and can close."], "structure": {"cell": {"a": 4.048, "c": 8.917}, "sites": [["Li", "1a", 0, 0, 0], ["Ag", "1b", 0.5, 0.5, 0], ["La", "2g", 0, 0.5, 0.3612], ["O", "1c", 0.5, 0.5, 0.5], ["O", "1d", 0, 0, 0.5], ["S", "2g", 0, 0.5, 0.8228]], "relaxed_in": "r²SCAN", "before_relaxation": {"source": "a calculated one from the Open Quantum Materials Database", "space_group": "P-4m2", "cell": {"a": 4.038, "c": 8.904}, "sites": [["Li", "1a", 0, 0, 0], ["Ag", "1b", 0.5, 0.5, 0], ["La", "2g", 0, 0.5, 0.3612], ["O", "1c", 0.5, 0.5, 0.5], ["O", "1d", 0, 0, 0.5], ["S", "2g", 0, 0.5, 0.8209]]}}, "values": {"formation_energy_eV_per_atom": -2.476, "energy_above_hull_meV_per_atom": 1, "cohesive_energy_eV_per_atom": 5.46, "band_gap_eV": 2.74, "gap_is_direct": true, "least_direct_gap_eV": 2.74, "density_g_per_cm3": 5.55, "volume_Å3_per_atom": 18.26, "magnetic_order": "none", "dimensions_of_bonding": 3, "is_polar": false, "nearest_neighbours_Å": {"La–O": 2.37, "Ag–S": 2.57, "Li–S": 2.57}, "neighbours": {"Li": "4 S at 2.57 Å and 4 Ag at 2.86 Å [LiS₄ tetrahedron, angles 104 to 112°]", "Ag": "4 S at 2.57 Å and 4 Li at 2.86 Å [AgS₄ tetrahedron, angles 104 to 112°]", "La": "4 O at 2.37 Å and 4 S at 3.30 Å", "O1": "4 La at 2.37 Å", "O2": "4 La at 2.37 Å", "S": "2 Li at 2.57 Å, 2 Ag at 2.57 Å and 4 La at 3.30 Å"}, "shortest_distances_of_other_pairs_Å": {"La–La": 3.78, "Li–La": 3.8, "Ag–La": 3.8}, "lowest_mixture_of_other_formulas": [{"formula": "LaAgOS", "space_group": "P4/nmm", "share_of_atoms": 0.5, "formation_energy_eV_per_atom": -2.226, "structure_is_from": "the Materials Project"}, {"formula": "LiLaOS", "space_group": "P4/nmm", "share_of_atoms": 0.5, "formation_energy_eV_per_atom": -2.73, "structure_is_from": "the Materials Project"}], "energy_above_that_mixture_meV_per_atom": 1}, "notes_on_the_results": {"notes": ["Through its 4 S, Li shares edges with 4 Ag and 4 La, and corners with 4 Li (Li–S–Li 104°) and 8 La. Through its 4 S, Ag shares edges with 4 Li and 4 La, and corners with 4 Ag (Ag–S–Ag 104°) and 8 La. Through its 4 O and 4 S, La shares faces with 4 La, edges with 2 Li, 2 Ag and 4 La, and corners with 4 Li, 4 Ag and 4 La.", "The formation energy is relative to bcc Li, fcc Ag, double hcp La, O₂ molecules and orthorhombic S₈.", "No moments survive from a start with parallel spins.", "The band gap is direct, at Γ."]}, "run_times": {"relaxation_and_ground_state": ["The learned potential PET-MAD, first guess at the structure, which DFT may not use (8 atoms): 12 s on 4 vCPUs (AMD EPYC).", "r²SCAN single point, 2 runs (8 atoms): 10 s (294 k-points) and 15 s (64 k-points, spin-polarised) on 4 vCPUs.", "r²SCAN relaxation (8 atoms, 64 k-points, 5 steps): 13 s on 4 vCPUs (Intel Xeon).", "r²SCAN single point with band energies, 2 runs (8 atoms, 64 k-points): 10 s (bands at 63 k-points) and 10 s (bands at 3 k-points) on 4 vCPUs.", "Together these used 4.7 vCPU-minutes."]}}